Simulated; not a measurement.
{"formula": "Li2BaAsP", "space_group": "I4mm", "property": "effective masses", "method": {"name": "r²SCAN without spin–orbit coupling or phonons, as the bare bands' conductivity masses, averaged over each edge's carriers at 300 K", "program": "The DFT code and BoltzTraP2 26.3.1", "known_error": "In our tests against HSE06 with spin–orbit coupling, r²SCAN's mean masses were 8% off for the electrons of 12 semiconductors and 13% off for the holes of nine, which were mostly too light."}, "notes": ["A carrier's mass is the harmonic mean over directions.", "The distance to the next band is the least at one k-point, among the states within 0.1 eV of the edge.", "Coordinates of k are in the reciprocal axes of the conventional cell."], "values": {"electron_mass_mₑ": 0.45, "electron_masses_by_direction_mₑ": {"in the ab plane": 0.91, "along c": 0.23}, "electron_density_of_states_mass_mₑ": 0.88, "effective_density_of_conduction_states_at_300_K_per_cm3": 2.1e+19, "conduction_bottom_at": "zone-boundary point k = (0.5, 0.5, 0.5)", "distance_to_the_next_conduction_band_eV": 4.05, "hole_mass_mₑ": 0.52, "hole_masses_by_direction_mₑ": {"in the ab plane": 0.63, "along c": 0.39}, "hole_density_of_states_mass_mₑ": 1.7, "effective_density_of_valence_states_at_300_K_per_cm3": 5.7e+19, "valence_top_at": "near k = (0.21, 0, 1)", "distance_to_the_next_valence_band_eV": 0.0}, "structure": {"cell": {"a": 4.498, "c": 10.395}, "sites": [["Li", "4b", 0, 0.5, 0], ["Ba", "2a", 0, 0, 0.2458], ["As", "2a", 0, 0, 0.8629], ["P", "2a", 0, 0, 0.6307]], "relaxed_in": "r²SCAN", "starting_structure": "a calculated one from the Open Quantum Materials Database"}, "ground_state": {"method": "r²SCAN", "program": "dft", "energy_above_hull_meV_per_atom": 8, "magnetic_order": "none"}, "notes_on_the_results": {"notes": ["The remaining notes are on the crystal's structure and ground state.", "At its size, the gap in r²SCAN is typically 20 to 40% too narrow, by our tests, and can be under half the real one."]}, "run_times": {"this_property": ["r²SCAN single point with band energies, 7 runs (5 atoms, 200 k-points): from 3 s (bands at 1 k-point) to 14 s (bands at 248 k-points) on 4 vCPUs, summing to 56 s.", "BoltzTraP2, band interpolation and Boltzmann transport (5 atoms, 4 bands, 775 irreducible k-points): 37 s on 4 vCPUs (AMD EPYC).", "Together these used 6.2 vCPU-minutes."]}}